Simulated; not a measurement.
{"formula": "Mg2HfSnO6", "space_group": "R3", "property": "band gap", "method": {"name": "HSE06, without phonons or spin–orbit coupling, but for the values that name the coupling", "program": "dft"}, "notes": ["HSE06's band edges were sought on its k-mesh, at points where the ground state's bands lie at or near their edges, and where its own levels pointed to a narrower gap. So a place that symmetry doesn't fix is usually taken from those bands, and is only rough.", "The change that spin–orbit coupling makes to the gap is from HSE06 made self-consistent with it.", "Coordinates of k are in the reciprocal axes of the conventional cell."], "values": {"band_gap_eV": 5.69, "gap_type": "indirect", "valence_top_at": "near k = (0.25, 0.12, 0)", "conduction_bottom_at": "Γ", "least_direct_gap_eV": 5.76, "least_direct_gap_at": "Γ", "band_gap_with_spin_orbit_eV": 5.67, "least_direct_gap_with_spin_orbit_eV": 5.74}, "structure": {"cell": {"a": 5.249, "c": 14.147}, "sites": [["Mg", "3a", 0, 0, 0], ["Mg", "3a", 0, 0, 0.4973], ["Hf", "3a", 0, 0, 0.2094], ["Sn", "3a", 0, 0, 0.707], ["O", "9b", 0.0354, 0.6727, 0.2735], ["O", "9b", 0.0352, 0.3607, 0.7728]], "relaxed_in": "r²SCAN", "starting_structure": "a calculated one from the Alexandria database"}, "ground_state": {"method": "r²SCAN", "program": "dft", "energy_above_hull_meV_per_atom": 26, "band_gap_eV": 4.67, "band_gap_with_spin_orbit_eV": 4.67, "magnetic_order": "none"}, "notes_on_the_results": {"on_the_method": {"known_error": "In our tests on crystals other than halides to which it gave 4 to 6 eV, HSE06 missed 14 measured band gaps by 0.4 eV on average, nearly always too narrow, and 28 edges of absorption by as much, either way."}}, "run_times": {"this_property": ["HSE06 single point with band energies, 2 runs (10 atoms, bands at 2 k-points): 15 s (50 k-points) and 20 s (4×4×4 k-mesh) on 16 vCPUs (AMD EPYC).", "HSE06+SOC single point with band energies (10 atoms, 50 k-points, bands at 2 k-points): 91 s on 16 vCPUs (AMD EPYC).", "Together these used 34 vCPU-minutes."]}}